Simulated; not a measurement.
{"formula": "Sm2SnS5", "space_group": "Pbam", "property": "infrared spectrum", "method": {"name": "r²SCAN, from the harmonic vibrations at Γ and the Born charges", "program": "our DFT code", "known_error": "In our tests of r²SCAN on 200 measured infrared and Raman lines of 41 crystals, half of the frequencies were within 1.6% and nine in ten within 7%, soft ones worst, but no intensity was compared with a measurement; none of those tests used our PAW files with 4f in the core."}, "notes": ["By symmetry, the optical modes are 6Ag + 6B1g + 3B2g + 3B3g, seen in Raman spectra alone; 4B1u + 9B2u + 9B3u, seen in infrared spectra alone; and 5Au, seen in neither.", "Only a few kinds of bond are examined in naming a mode's motion, so it may also stretch others.", "The lines are at their harmonic, transverse frequencies. Stability away from Γ wasn't calculated. Intensities are areas, averaged over directions and for a mole of the formula as it's written. A relative one has the largest as 100, and is null where symmetry forbids the line. Brackets give the direction of the field that is absorbed. Only the main shares of the kinetic energy are given.", "The values leave out spin–orbit coupling.", "The remaining notes are on the crystal's structure and ground state.", "Sm is calculated as trivalent, with its 4f electrons held in the core, so their moment and levels are left out. Its PAW file is pslibrary's, regenerated with an added f projector that was set by agreement with VASP.", "Sm's empty 4f level may really lie below the conduction band, and narrow the gap.", "The ground state's values with spin–orbit coupling are our DFT code's without it, plus the changes that VASP finds in r²SCAN, since our DFT code can't add it with our PAW files that hold 4f electrons in the core."], "caution": "The crystal's structure or ground state is in some doubt; see the notes after the results.", "values": {"infrared_active_lines": 22, "strongest_line_cm-1": 207, "its_intensity_km_per_mol": 1195, "total_intensity_km_per_mol": 4290, "highest_polar_longitudinal_frequency_cm-1": 343, "lines": [{"frequency_cm-1": 54, "symmetry": "Ag", "relative_intensity": null, "raman_active": true, "kinetic_energy": "Sm 89%"}, {"frequency_cm-1": 60, "symmetry": "B3u (∥ a)", "relative_intensity": 0, "raman_active": false, "kinetic_energy": "Sm 68%, S 17%, Sn 16%"}, {"frequency_cm-1": 71, "symmetry": "Au", "relative_intensity": null, "raman_active": false, "kinetic_energy": "Sm 70%, Sn 18%"}, {"frequency_cm-1": 71, "symmetry": "B2u (∥ b)", "relative_intensity": 1, "raman_active": false, "kinetic_energy": "Sn 52%, Sm 37%"}, {"frequency_cm-1": 77, "symmetry": "Au", "relative_intensity": null, "raman_active": false, "kinetic_energy": "Sn 64%, Sm 22%"}, {"frequency_cm-1": 81, "symmetry": "B1u (∥ c)", "relative_intensity": 0, "raman_active": false, "kinetic_energy": "Sn 57%, Sm 31%"}, {"frequency_cm-1": 84, "symmetry": "B2g", "relative_intensity": null, "raman_active": true, "kinetic_energy": "Sm 89%"}, {"frequency_cm-1": 100, "symmetry": "B3g", "relative_intensity": null, "raman_active": true, "kinetic_energy": "Sm 100%"}, {"frequency_cm-1": 102, "symmetry": "B3u (∥ a)", "relative_intensity": 9, "raman_active": false, "kinetic_energy": "Sn 45%, Sm 40%, S 15%"}, {"frequency_cm-1": 106, "symmetry": "B2u (∥ b)", "relative_intensity": 0, "raman_active": false, "kinetic_energy": "S 49%, Sm 40%"}, {"frequency_cm-1": 111, "symmetry": "B1g", "relative_intensity": null, "raman_active": true, "kinetic_energy": "Sm 99%"}, {"frequency_cm-1": 126, "symmetry": "B2u (∥ b)", "relative_intensity": 4, "raman_active": false, "kinetic_energy": "Sn 45%, Sm 35%, S 20%"}, {"frequency_cm-1": 127, "symmetry": "B1g", "relative_intensity": null, "raman_active": true, "kinetic_energy": "Sm 76%, S 24%"}, {"frequency_cm-1": 132, "symmetry": "B3u (∥ a)", "relative_intensity": 13, "raman_active": false, "kinetic_energy": "Sn 59%, S 25%, Sm 16%"}, {"frequency_cm-1": 137, "symmetry": "Ag", "relative_intensity": null, "raman_active": true, "kinetic_energy": "Sm 88%"}, {"frequency_cm-1": 149, "symmetry": "B3u (∥ a)", "relative_intensity": 23, "raman_active": false, "kinetic_energy": "S 74%"}, {"frequency_cm-1": 159, "symmetry": "B2u (∥ b)", "relative_intensity": 0, "raman_active": false, "kinetic_energy": "S 62%, Sn 20%, Sm 19%"}, {"frequency_cm-1": 181, "symmetry": "B1u (∥ c)", "relative_intensity": 63, "raman_active": false, "kinetic_energy": "S 85%"}, {"frequency_cm-1": 184, "symmetry": "B2g", "relative_intensity": null, "raman_active": true, "kinetic_energy": "S 89%"}, {"frequency_cm-1": 186, "symmetry": "B3g", "relative_intensity": null, "raman_active": true, "kinetic_energy": "S 100%"}, {"frequency_cm-1": 187, "symmetry": "Au", "relative_intensity": null, "raman_active": false, "kinetic_energy": "S 99%"}, {"frequency_cm-1": 188, "symmetry": "Ag", "relative_intensity": null, "raman_active": true, "kinetic_energy": "S 79%, Sm 21%"}, {"frequency_cm-1": 192, "symmetry": "B1g", "relative_intensity": null, "raman_active": true, "kinetic_energy": "S 85%"}, {"frequency_cm-1": 207, "symmetry": "B2u (∥ b)", "relative_intensity": 100, "raman_active": false, "kinetic_energy": "S 75%, Sn 16%"}, {"frequency_cm-1": 219, "symmetry": "B3u (∥ a)", "relative_intensity": 1, "raman_active": false, "kinetic_energy": "S 88%"}, {"frequency_cm-1": 221, "symmetry": "B2u (∥ b)", "relative_intensity": 0, "raman_active": false, "kinetic_energy": "S 89%"}, {"frequency_cm-1": 233, "symmetry": "B3u (∥ a)", "relative_intensity": 24, "raman_active": false, "kinetic_energy": "S 95%"}, {"frequency_cm-1": 235, "symmetry": "Ag", "relative_intensity": null, "raman_active": true, "kinetic_energy": "S 98%"}, {"frequency_cm-1": 242, "symmetry": "B2g", "relative_intensity": null, "raman_active": true, "kinetic_energy": "S 100%", "motion": "stretches Sn–S"}, {"frequency_cm-1": 243, "symmetry": "B3g", "relative_intensity": null, "raman_active": true, "kinetic_energy": "S 100%", "motion": "stretches Sn–S"}, {"frequency_cm-1": 244, "symmetry": "Au", "relative_intensity": null, "raman_active": false, "kinetic_energy": "S 84%", "motion": "stretches Sn–S"}, {"frequency_cm-1": 244, "symmetry": "B3u (∥ a)", "relative_intensity": 26, "raman_active": false, "kinetic_energy": "S 82%, Sn 18%", "motion": "stretches Sn–S"}, {"frequency_cm-1": 248, "symmetry": "Ag", "relative_intensity": null, "raman_active": true, "kinetic_energy": "S 99%"}, {"frequency_cm-1": 251, "symmetry": "B1u (∥ c)", "relative_intensity": 62, "raman_active": false, "kinetic_energy": "S 85%", "motion": "stretches Sn–S"}, {"frequency_cm-1": 274, "symmetry": "B2u (∥ b)", "relative_intensity": 13, "raman_active": false, "kinetic_energy": "S 91%", "motion": "stretches Sn–S"}, {"frequency_cm-1": 275, "symmetry": "B1g", "relative_intensity": null, "raman_active": true, "kinetic_energy": "S 98%"}, {"frequency_cm-1": 278, "symmetry": "B1u (∥ c)", "relative_intensity": 0, "raman_active": false, "kinetic_energy": "S 91%", "motion": "stretches Sn–S"}, {"frequency_cm-1": 283, "symmetry": "B1g", "relative_intensity": null, "raman_active": true, "kinetic_energy": "S 92%", "motion": "stretches Sn–S"}, {"frequency_cm-1": 285, "symmetry": "Au", "relative_intensity": null, "raman_active": false, "kinetic_energy": "S 91%", "motion": "stretches Sn–S"}, {"frequency_cm-1": 289, "symmetry": "B3u (∥ a)", "relative_intensity": 2, "raman_active": false, "kinetic_energy": "S 92%"}, {"frequency_cm-1": 292, "symmetry": "B2u (∥ b)", "relative_intensity": 0, "raman_active": false, "kinetic_energy": "S 78%, Sn 21%", "motion": "stretches Sn–S"}, {"frequency_cm-1": 320, "symmetry": "B2u (∥ b)", "relative_intensity": 14, "raman_active": false, "kinetic_energy": "S 98%"}, {"frequency_cm-1": 320, "symmetry": "B1g", "relative_intensity": null, "raman_active": true, "kinetic_energy": "S 100%", "motion": "stretches Sn–S"}, {"frequency_cm-1": 327, "symmetry": "Ag", "relative_intensity": null, "raman_active": true, "kinetic_energy": "S 100%", "motion": "stretches Sn–S"}, {"frequency_cm-1": 341, "symmetry": "B3u (∥ a)", "relative_intensity": 1, "raman_active": false, "kinetic_energy": "S 85%", "motion": "stretches Sn–S"}]}, "structure": {"cell": {"a": 7.835, "b": 11.414, "c": 3.867}, "sites": [["Sm", "4g", 0.0356, 0.327, 0], ["Sn", "2b", 0, 0, 0.5], ["S", "2d", 0, 0.5, 0.5], ["S", "4g", 0.1711, 0.0912, 0], ["S", "4h", 0.1709, 0.8057, 0.5]], "relaxed_in": "r²SCAN", "starting_structure": "a calculated one from the Materials Project"}, "ground_state": {"method": "r²SCAN", "program": "our DFT code", "energy_above_hull_meV_per_atom": 0, "magnetic_order_without_4f_moments": "none"}, "notes_on_the_results": {"notes": ["The Born charges, as means over directions and each element's atoms, are 4.10 for Sm, 4.59 for Sn and −2.56 for S. A line's dipole needn't follow from the mean Born charges, since their principal values run from −3.75 to −1.74 for S.", "The remaining notes are on the crystal's structure and ground state.", "The ground state's band edges weren't searched for again with spin–orbit coupling, so its gap with that may be too wide.", "In r²SCAN, a gap as narrow as this crystal's is often half the real one, or less."]}, "run_times": {"this_property": ["Our DFT code, r²SCAN DFPT Γ-point phonons, permittivity and Born charges with their ground state (16 atoms, 120 k-points, 1,600-point k-mesh for the field's response in a reduced basis): 16 min on 16 vCPUs (AMD EPYC)."]}}